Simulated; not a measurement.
{"formula": "Ba2RhPt3Sn4", "space_group": "P-4m2", "property": "orbital make-up of the electronic states", "method": {"name": "r²SCAN, with Löwdin's projections of the states", "program": "our DFT code", "known_error": "In our tests on 61 crystals, our DFT code and VASP agreed within 0.05 eV on a centre and 1 point on a share nine times in ten, but another choice of orbitals often changes a share by 10 to 60% of itself, and typically moves a centre by 0.1 eV, or by 0.3 for an early metal's d and 0.7 for a metal's p."}, "notes": ["Our DFT code projects the states on free atoms' orbitals, made orthogonal by Löwdin's method, and our own script averages over energy, so counts and shares are approximate.", "A shell's centre is the mean energy of the middle 80% of its filled states, over all its element's atoms, and its marks are the means around their 10% and 90% points. Its count includes its share of the bonds, so a formally empty shell has one too.", "Energies are from the Fermi level, and states are counted down to −12 eV, or −17 for Ba 5p, Sn 5s and Sn 5p. A shell may have gaps between its marks, so its centre is a mean and needn't be a level. Weight in a distant band can pull a mark far out, and the centre too.", "Densities of states are of both spins, and are converged to about 5%, except beside narrow peaks and in dips. Those at the Fermi level are averaged over about 0.1 eV, so beside a steep edge they take in its tail.", "The rest of the states lies in shells that aren't named, such as most elements' outer s, or in no orbital, as between the atoms. Most metals' empty p shells aren't projected on, so their neighbours' counts and shares take in part of that weight.", "The empty d shell of Ba is projected on for the shares, and not for the counts.", "The d shell of Ba is wide enough to take in part of the neighbours' states, so its weight at the Fermi level can be too high.", "These states are calculated without spin–orbit coupling, which would split Ba 5p, Pt 5d and Sn 5p."], "structure": {"cell": {"a": 4.731, "c": 10.731}, "sites": [["Ba", "2g", 0, 0.5, 0.2455], ["Rh", "1a", 0, 0, 0], ["Pt", "1b", 0.5, 0.5, 0], ["Pt", "2g", 0, 0.5, 0.6269], ["Sn", "1c", 0.5, 0.5, 0.5], ["Sn", "1d", 0, 0, 0.5], ["Sn", "2g", 0, 0.5, 0.8821]], "relaxed_in": "r²SCAN", "starting_structure": "a calculated one from the Alexandria database"}, "values": {"filled_shells": {"Ba 5p": {"electrons_per_atom": 6.0, "centre_eV": -13.4, "lower_mark_eV": -13.5, "upper_mark_eV": -12.5}, "Rh 4d": {"electrons_per_atom": 8.6, "centre_eV": -2.07, "lower_mark_eV": -3.6, "upper_mark_eV": -0.8}, "Pt 5d": {"electrons_per_atom": 9.1, "centre_eV": -3.32, "lower_mark_eV": -4.6, "upper_mark_eV": -1.9}, "Sn 5s": {"electrons_per_atom": 1.5, "centre_eV": -7.57, "lower_mark_eV": -9.3, "upper_mark_eV": -2.2}, "Sn 5p": {"electrons_per_atom": 2.8, "centre_eV": -3.08, "lower_mark_eV": -6.4, "upper_mark_eV": -0.5}}, "states_at_the_fermi_level_per_eV_per_atom": 0.54, "mean_states_per_eV_per_atom_in_ranges_from_the_fermi_level": {"−1.5 to 0 eV": 0.55, "−0.3 to 0 eV": 0.59, "0 to 0.3 eV": 0.5, "0 to 1.5 eV": 0.46}, "shares_at_the_fermi_level_percent": {"Sn 5p": 38, "Ba 5d": 18, "Pt 5d": 16, "Rh 4d": 15, "Sn 5s": 4, "the rest": 9}, "states_at_the_fermi_level_per_eV_per_atom_of_its_element": {"Ba 5d": 0.49, "Rh 4d": 0.81, "Pt 5d": 0.29, "Sn 5s": 0.05, "Sn 5p": 0.51}}, "ground_state": {"method": "r²SCAN", "program": "our DFT code", "energy_above_hull_meV_per_atom": 11, "magnetic_order": "none"}, "notes_on_the_results": {"notes": ["Within 1.5 eV of the Fermi level the density of states, per eV and atom and averaged over about 0.1 eV, is highest (0.73) at −0.35 eV. Within 1.5 eV of the Fermi level it is lowest (0.37) at the upper end of that range."]}, "run_times": {"this_property": ["Our DFT code, r²SCAN single point with density of states, 2 runs (10 atoms, 256 k-points, 1,176-point k-mesh for the density of states): 33 to 37 s each on 16 vCPUs (AMD EPYC).", "Of these, the runs added for the analysis of the shells (methods run: r²SCAN) used 8.8 vCPU-minutes.", "Of these, the runs added for the analysis of the Fermi level (methods run: r²SCAN) used 9.9 vCPU-minutes.", "A calculation may also rest on runs that weren't added for it."]}}